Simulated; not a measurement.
{"formula": "InPS4", "space_group": "I-4", "property": "an insulator's gap by self-consistent GW, the same whatever the starting functional", "method": {"name": "QSGW, starting from the crystal as relaxed in r²SCAN", "program": "VASP 6.6.1; our DFT code", "as_run": ["QSGW, by VASP on top of our DFT code's G₀W₀, on the structure that r²SCAN relaxed in our DFT code, without spin–orbit coupling or phonons. Starting from HSE06, the levels and orbitals are iterated in both G and the screening."], "by_quantity": ["band gap, least direct gap: QSGW"], "in_general": "Quasiparticle self-consistent GW iterates the levels and orbitals until they reproduce themselves, so it doesn't depend on the starting functional. Its screening lacks the attraction between electrons and holes and is too weak, so its gaps were 0.55 eV wider than measured ones on average over 154 crystals (Großmann and colleagues, 2025). Spin–orbit coupling and phonons, which both narrow gaps, are left out. Our DFT code calculates the first step and VASP the further cycles. Our own scripts extrapolate the first step in plane waves and k-points, add the cycles' change, corrected for their coarse mesh, and interpolate onto denser bands."}, "notes": ["QSGW, by VASP on top of our DFT code's G₀W₀, on the structure that r²SCAN relaxed in our DFT code, without spin–orbit coupling or phonons. Starting from HSE06, the levels and orbitals are iterated in both G and the screening."], "structure": {"cell": {"a": 5.757, "c": 9.043}, "sites": [["In", "2a", 0, 0, 0], ["P", "2c", 0, 0.5, 0.25], ["S", "8g", 0.1953, 0.2688, 0.3693]], "relaxed_in": "r²SCAN", "starting_structure": "a measured one from the Crystallography Open Database"}, "values": {"band_gap_by_QSGW_in_eV": 4.52, "least_direct_gap_by_QSGW_in_eV": 4.73}, "notes_on_the_results": {"notes": ["Band gap by QSGW: 4.52 eV, indirect, from the zone-boundary point k = (0.5, 0.5, 0) to Γ. The least direct gap is 4.73 eV, at the zone-boundary point k = (0.5, 0.5, 0). Here k is in the reciprocal axes of the conventional cell.", "Between the two edge states HSE06 gives a gap of 3.50 eV, one step of GW from it gives 4.21 and QSGW gives 4.52.", "Spin–orbit coupling changes r²SCAN's gap by under 0.02 eV, which isn't included."], "on_the_method": {"caveats": ["The numerical error is about ±0.09 eV, its largest part from the first step's extrapolations."], "uncertainty_of_the_calculation": {"band gap": "0.09 eV"}}}, "run_times": {"this_calculation": ["Our DFT code, G₀W₀@HSE06 quasiparticle energies with their ground state, 2 runs (6 atoms, 361 bands, 100 eV screening cutoff): 20 s (16 k-points) and 36 s (32 k-points) on 4 vCPUs (AMD EPYC).", "Our DFT code, G₀W₀@r²SCAN quasiparticle energies with their ground state, 4 runs (6 atoms, 4 k-points): from 5 s (361 bands, 100 eV screening cutoff) to 23 s (1,451 bands, 260 eV screening cutoff) on 4 vCPUs (AMD EPYC), summing to 46 s.", "Our DFT code, r²SCAN single point with band energies (6 atoms, 4×4×4 k-mesh, bands at 6 k-points): 4 s on 4 vCPUs (AMD EPYC).", "Our DFT code, r²SCAN+SOC single point with band energies (6 atoms, 4×4×4 k-mesh, with a search for the band edges over many further k-points): 6 s on 16 vCPUs (Intel Xeon)."]}}